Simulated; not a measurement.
{"formula": "Sr2CdTeO6", "space_group": "P2_1/c", "property": "refractive index and optical absorption", "method": {"name": "r²SCAN by independent particles, moved to HSE06's gap, without excitons, local fields, phonons or spin–orbit coupling", "program": "dft", "known_error": "In our tests on 54 crystals with direct gaps over 1.2 eV, it missed the refractive index measured below the gap by 3% on average, while Abbe numbers were about a quarter too high, and absorption near the edge was often only half the measured."}, "notes": ["If p, d or f levels of Te form a band edge, spin–orbit coupling mixes them, which can brighten a weak or forbidden transition, though not one that parity forbids.", "The onsets share the error of HSE06's gap. In our tests on 31 oxides and halides of Zn, Cd, Ga, In, Ge, Sn or Sb, HSE06's gap was nearly always narrower than the measured one, by 0.55 eV on average.", "The remaining notes are on the crystal's structure and ground state.", "The gap in r²SCAN is typically 20 to 30% too narrow, by our tests."], "structure": {"cell": {"a": 5.77, "b": 5.847, "c": 10.006, "beta": 125.3}, "sites": [["Sr", "4e", 0.2409, 0.0397, 0.7494], ["Cd", "2a", 0, 0, 0], ["Te", "2d", 0.5, 0, 0.5], ["O", "4e", 0.1927, 0.1903, 0.4613], ["O", "4e", 0.2685, 0.7318, 0.4544], ["O", "4e", 0.351, 0.0253, 0.2711]], "relaxed_in": "r²SCAN", "starting_structure": "a calculated one from the Open Quantum Materials Database"}, "values": {"refractive_index_at_long_wavelengths": 1.92, "electronic_permittivity": 3.67, "refractive_index_at_589_nm": 1.95, "birefringence_at_long_wavelengths": 0.009, "birefringence_at_589_nm": 0.01, "abbe_number": 32, "onset_of_direct_absorption_at_1_per_μm_eV": 4.14, "onset_above_band_gap_eV": 0.61, "onset_of_direct_absorption_at_10_per_μm_eV": 4.51, "direct_absorption_at_589_nm_per_μm": 0, "efficiency_of_an_ideal_solar_cell_0.5_μm_thick_by_direct_absorption_percent": 0.1}, "ground_state": {"method": "r²SCAN", "program": "dft", "energy_above_hull_meV_per_atom": 0, "magnetic_order": "none"}, "notes_on_the_results": {"notes": ["Every transition is moved up by 0.92 eV, which makes the least direct gap 3.58 eV, as in HSE06. The band gap in HSE06 is 3.53 eV, and without phonons nothing is absorbed between the two.", "The transition across r²SCAN's least direct gap, at Γ, is forbidden or nearly so: its Kane energy 2|p|²/m is under 0.01 eV. The first transition at that point whose mean Kane energy is 1 eV or more lies 0.63 eV higher.", "Direct absorption that is under 1 per μm, but can still matter in a thick piece, begins at the least direct gap of 3.58 eV.", "The polarisations' onsets lie close together: their spread, from where one reaches 1 per μm to where all do, is 0.02 eV.", "Up to 11 eV, the mean ε₂, smoothed, has peaks of 1.6 at 6.2 eV and 4.6 at 9.3 eV."]}, "run_times": {"this_property": ["HSE06 single point with band energies (20 atoms, 36 k-points, bands at 6 k-points): 31 s on 16 vCPUs (AMD EPYC).", "r²SCAN single point with independent-particle optics, 2 runs (20 atoms, 75 k-points): 29 s (1 k-point for the optics, 52 empty bands) and 9.2 min (80 empty bands) on 4 vCPUs (AMD EPYC).", "Together these used 47 vCPU-minutes."]}}